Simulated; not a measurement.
{"formula": "Li10N3Br", "space_group": "P-6m2", "property": "band gap", "method": {"name": "HSE06, without phonons or spin–orbit coupling, but for the values that name the coupling", "program": "dft", "known_error": "In our tests on 150 semiconductors to which it gave 1 to 4 eV, HSE06 missed the measured gap by 0.3 eV on average, and was up to about 1 eV too narrow in ionic ones."}, "values": {"band_gap_eV": 2.48, "gap_type": "indirect", "valence_top_at": "H", "conduction_bottom_at": "Γ", "least_direct_gap_eV": 2.8, "least_direct_gap_at": "A", "band_gap_with_spin_orbit_eV": 2.48}, "structure": {"cell": {"a": 7.363, "c": 3.846}, "sites": [["Li", "1a", 0, 0, 0], ["Li", "3j", 0.1653, 0.8347, 0], ["Li", "3j", 0.5547, 0.4453, 0], ["Li", "3k", 0.8415, 0.1585, 0.5], ["N", "3j", 0.8419, 0.1581, 0], ["Br", "1d", "1/3", "2/3", 0.5]], "relaxed_in": "r²SCAN", "starting_structure": "a calculated one from the Materials Project"}, "ground_state": {"method": "r²SCAN", "program": "dft", "energy_above_hull_meV_per_atom": 0, "band_gap_eV": 1.94, "magnetic_order": "none"}, "notes_on_the_results": {"notes": ["Spin–orbit coupling doesn't change the gap in r²SCAN on this structure, and so is taken not to change HSE06's."]}, "run_times": {"this_property": ["HSE06 single point with band energies (14 atoms, 54 k-points, bands at 2 k-points): 17 s on 16 vCPUs (AMD EPYC).", "r²SCAN+SOC single point with band energies (14 atoms, 54 k-points, with a search for the band edges over many further k-points): 14 s on 16 vCPUs (AMD EPYC).", "Together these used 8.3 vCPU-minutes.", "Of these, the runs added for a study of the band edges with spin–orbit coupling (methods run: r²SCAN+SOC) used 3.7 vCPU-minutes.", "A calculation may also rest on runs that weren't added for it."]}}